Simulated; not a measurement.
{"formula": "Y4C2SeS", "space_group": "P-6m2", "property": "Bader charges", "method": {"name": "r²SCAN, with Bader's analysis of the density", "program": "our DFT code", "known_error": "In our tests on over 100 crystals, our DFT code's and VASP's mean charges of an element differed by 0.01 e in the median, and by about 0.3 e at most, in perchlorates, where our DFT code's match a calculation with all the electrons."}, "notes": ["A Bader charge is not an oxidation state: in a salt it's usually smaller, and in an alloy it also counts how the atoms share the space.", "Our own script averages the atoms' charges, and gives any maximum of the density on a bond between two like atoms of a non-metal or metalloid to those atoms."], "caution": "The crystal's structure or ground state is in some doubt; see the notes after the results.", "structure": {"cell": {"a": 3.738, "c": 13.078}, "sites": [["Y", "2g", 0, 0, 0.3564], ["Y", "2h", "1/3", "2/3", 0.1523], ["C", "2i", "2/3", "1/3", 0.2542], ["Se", "1a", 0, 0, 0], ["S", "1d", "1/3", "2/3", 0.5]], "relaxed_in": "r²SCAN", "starting_structure": "a calculated one from the Open Quantum Materials Database"}, "values": {"mean_charges_e": {"Y": 1.87, "C": -2.3, "Se": -1.41, "S": -1.47}, "mean_basin_volumes_Å3": {"Y": 14.5, "C": 21.4, "Se": 30.0, "S": 27.5}}, "ground_state": {"method": "r²SCAN", "program": "our DFT code", "energy_above_hull_meV_per_atom": 22, "magnetic_order": "none"}, "notes_on_the_results": {"notes": ["The remaining notes are on the crystal's structure and ground state.", "In r²SCAN, a gap as narrow as this crystal's is often half the real one, or less."]}, "run_times": {"this_property": ["Our DFT code, r²SCAN single point with Bader charges (8 atoms, 300 k-points): 10 s on 4 vCPUs (AMD EPYC)."]}}